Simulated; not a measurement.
{"formula": "Pu2Os3Si", "space_group": "R-3m", "property": "magnetic ground state among collinear orders", "method": {"name": "r²SCAN", "program": "dft", "known_error": "On compounds of Ce, Yb and the actinides in our tests, it told rightly whether a magnet has a net moment or is an antiferromagnet in 29 of 41, and gave moments to 30 of 43 that have no magnetic order."}, "notes": ["The moments are spins alone, and a site's is that within a sphere whose radius is about 0.4 of its atom's shortest bond.", "The values with spin–orbit coupling rest on a further run, with no atom moved and the spins started along c. All the others leave it out. A small change in an actinide's spin doesn't show that the coupling matters little.", "The polarisation is averaged over about 0.1 eV.", "A partly filled 5f shell has several states in r²SCAN, and a calculation can end in one that is up to 0.1 eV per atom above the lowest, with another gap and another ranking of the magnetic orders. In our tests, r²SCAN's volumes for metals with moments on plutonium ran from 6% too small to 10% too large.", "The moments on plutonium are the spins alone, without the orbital moment, which opposes the spin and is usually as large or larger. The real moments on plutonium, and their order, may be quite different, and in many such metals they vanish. With five 5f electrons plutonium's real moment is about 1 μB at most, and with six it is zero, so a larger spin here doesn't mean a larger real moment.", "DFT can miss strong correlation in the 5f bands of plutonium, so the real states at the Fermi level may be quite different.", "r²SCAN can give a metal moments that are too large, or that the real one lacks, and can choose the wrong order."], "caution": "Some of these results are doubtful; see the notes after them.", "values": {"magnetic_order": "ferrimagnetic", "kind_of_order_is_decided_in_this_method": true, "net_moment_μB_per_formula_unit": 7.98, "magnetisation_T": 0.89, "site_moments_μB": {"Pu": 4.61, "Os": -0.65}, "spin_polarisation_at_fermi_level_percent": 60, "with_spin_orbit": {"sizes_of_spin_moments_μB": {"Pu": 4.27, "Os": 0.56}, "net_spin_moment_μB_per_formula_unit": 7.54}, "without_it_on_the_same_k_points": {"sizes_of_spin_moments_μB": {"Pu": 4.61, "Os": 0.66}, "net_spin_moment_μB_per_formula_unit": 7.96}, "list_of_orders": [{"order": "parallel spins on Pu with Os opposed", "energy_meV_per_magnetic_atom": 0}, {"order": "spins opposed in all of the Pu–Pu pairs at 2.93 Å and 2/3 at 3.34 Å", "energy_meV_per_magnetic_atom": 13.0}, {"order": "spins opposed in all of the Pu–Pu pairs at 2.93 Å and 1/3 at 3.34 Å", "energy_meV_per_magnetic_atom": 27}, {"order": "spins opposed in none of the Pu–Pu pairs at 2.93 Å and 1/3 at 3.34 Å", "energy_meV_per_magnetic_atom": 40}]}, "structure": {"cell": {"a": 5.485, "c": 12.059}, "sites": [["Pu", "6c", 0, 0, 0.376], ["Os", "9d", 0.5, 0, 0.5], ["Si", "3a", 0, 0, 0]], "relaxed_in": "r²SCAN", "starting_structure": "a calculated one from the Alexandria database"}, "ground_state": {"method": "r²SCAN", "program": "dft", "energy_above_hull_meV_per_atom": 46}, "notes_on_the_results": {"notes": ["By their coarse meshes of k-points, the list's energies can be several meV off.", "This is the lowest state found from 11 collinear starts. The list's distances and energies, per Pu, are from rougher runs with fewer k-points, on the structure to which parallel spins first relaxed. With the two compared states relaxed and with the full k-points, the best other state whose large spins aren't parallel lies 18.9 meV per Pu higher. The list leaves out further states, from +48 up."]}}